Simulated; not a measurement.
{"formula": "K3FeF6", "space_group": "Fm-3m", "property": "refractive index and optical absorption", "method": {"name": "r²SCAN+U by independent particles, moved to HSE06's gap, without excitons, local fields, phonons or spin–orbit coupling", "program": "dft", "known_error": "We have no test on magnets, and in our tests on 54 other crystals with direct gaps over 1.2 eV, it missed the refractive index measured below the gap by 3% on average."}, "notes": ["In a magnet one shift for all transitions is crude, and those within an ion's own shell, which colour many such crystals, are missing.", "The onsets share the error of HSE06's gap. In our tests on 44 magnetic insulators of 3d metals, HSE06 missed the measured gap, mostly an edge of absorption, by 0.7 eV on average, and was usually too wide.", "The remaining notes are on the crystal's structure and ground state.", "In our tests on five chlorides and bromides, the gap in r²SCAN with a U was up to 1.5 eV too narrow. We have tested no fluoride, whose gap may be several eV too narrow.", "r²SCAN+U can choose the wrong magnetic order, or give one to a crystal that really has none."], "caution": "The crystal's structure or ground state is in some doubt; see the notes after the results.", "values": {"refractive_index_at_long_wavelengths": 1.42, "electronic_permittivity": 2.03, "refractive_index_at_589_nm": 1.43, "abbe_number": 64, "onset_of_direct_absorption_at_1_per_μm_eV": 6.5, "onset_above_band_gap_eV": 1.08, "onset_of_direct_absorption_at_10_per_μm_eV": 6.79, "direct_absorption_at_589_nm_per_μm": 0, "efficiency_of_an_ideal_solar_cell_0.5_μm_thick_by_direct_absorption_percent": 0.0}, "measured": ["Measured on K3FeF6 (phase not stated): refractive index 1.416 (at 589 nm)."], "structure": {"cell": {"a": 8.787}, "sites": [["K", "4a", 0, 0, 0], ["K", "8c", 0.25, 0.25, 0.25], ["Fe", "4b", 0.5, 0.5, 0.5], ["F", "24e", 0.28, 0, 0]], "relaxed_in": "r²SCAN+U (U = 2.5 eV on Fe)", "starting_structure": "a calculated one from the Materials Cloud three-dimensional crystals database, as copied in the data set Massive Atomic Diversity"}, "ground_state": {"method": "r²SCAN+U", "program": "dft", "energy_above_hull_meV_per_atom": 34, "magnetic_order": "antiferromagnetic", "kind_of_order_is_decided_in_this_method": false}, "notes_on_the_results": {"notes": ["Every transition is moved up by 1.35 eV, which makes the least direct gap 5.42 eV, as in HSE06. That is also its band gap.", "The transition across r²SCAN+U's least direct gap is forbidden or nearly so: its Kane energy 2|p|²/m is under 0.01 eV. No transition at that point up to 3.0 eV higher has a mean Kane energy of 1 eV.", "Direct absorption that is under 1 per μm, but can still matter in a thick piece, begins at the least direct gap of 5.42 eV.", "The polarisations' onsets lie close together: their spread, from where one reaches 1 per μm to where all do, is 0.01 eV.", "Up to 12 eV, the mean ε₂, smoothed, has peaks of 2.2 at 6.9 eV, 2.1 at 8.0 eV, 2.9 at 9.2 eV and 0.74 at 11.1 eV.", "The remaining notes are on the crystal's structure and ground state.", "The crystal lies 34 meV per atom above another structure of this formula, one built by analogy with a form of Na₃FeF₆, in space group P2_1/c.", "The magnetic order is undecided, since the lowest states are too close to rank with confidence.", "The gap depends on the order: in r²SCAN+U and on the same k-points, another state, with a net moment of 5.0 μB per formula unit, has a gap that is 0.13 eV narrower."]}, "run_times": {"this_property": ["HSE06 single point with band energies (20 atoms, 25 k-points, bands at 5 k-points, spin-polarised): 52 s on 16 vCPUs (Intel Xeon).", "r²SCAN+U single point with independent-particle optics, 2 runs (20 atoms, 108 k-points, spin-polarised): 15 s (1 k-point for the optics, 48 empty bands) and 4.3 min (79 empty bands) on 16 vCPUs (AMD EPYC).", "Together these used 86 vCPU-minutes."]}}